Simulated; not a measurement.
{"formula": "HfTaPt4", "space_group": "C2/m", "property": "optical response and colour of a metal", "method": {"name": "r²SCAN", "program": "dft", "known_error": "In our tests on 21 metals, its reflectance near 633 nm missed the measured one by 4 percentage points in the median, but by 19 to 28 in copper, TiN and AuAl₂, and in an earlier test by 38 in VN."}, "notes": ["The spectrum is that of independent particles, without local fields or spin–orbit coupling. The free electrons' damping isn't calculated, but taken as 0.1 eV. The transitions between bands are smeared by 0.1 eV, and their lifetimes, which would smooth peaks and dips, are left out.", "A reflectance is a flat surface's at normal incidence, and the colour is that of its mirror reflection in daylight. They and ε are means over polarisations. The film is free-standing and has that mean ε, and the sunlight is AM1.5G. The sphere is far smaller than the wavelength, and a value for a range is a mean over photon energy.", "The lowest plasmon is taken as the first energy at which ε₁ rises through zero with an ε₂ under 2, or under 5 if that zero is sharp. The strongest peak of energy loss can lie far higher. Over 8 eV ε₁ often grazes zero, so the plasmon can be many eV wide, and another zero could have counted. Its energy hasn't been tested against measurement."], "values": {"unscreened_plasma_energy_of_free_electrons_eV": 4.7, "least_unscreened_plasma_energy_over_polarisations_eV": 3.94, "polarisation_of_plasmon_and_onset": "in the direction in which the crystal conducts best", "lowest_plasmon_eV": 12.06, "interband_onset_eV": null, "reflectance_percent": {"450 nm": 47, "550 nm": 43, "633 nm": 42, "650 nm": 42}, "permittivity_at_633_nm": {"ε1": 14, "ε2": 12}, "interband_ε2": {"0.5 eV": 12, "0.75 eV": 12, "1 eV": 14, "1.25 eV": 13, "1.5 eV": 10, "2 eV": 12, "3 eV": 19, "5 eV": 12}, "colour_CIELAB": {"L*": 72, "a*": 0, "b*": -4, "C*": 4}, "sunlight_absorbed_by_an_opaque_piece_percent": 52, "daylight_through_a_10_nm_film_percent": 29, "width_of_hyperbolic_range_eV": 0.0, "absorption_of_a_small_sphere_in_water_um2_per_um3": {"400 to 700 nm": 7.0, "700 to 1350 nm": 6.3}, "mean_interband_ε2_from_800_to_2500_nm": 13}, "structure": {"cell": {"a": 9.216, "b": 3.416, "c": 6.831, "beta": 111.7}, "sites": [["Hf", "2a", 0, 0, 0], ["Ta", "2c", 0, 0, 0.5], ["Pt", "4i", 0.3383, 0, 0.179], ["Pt", "4i", 0.3415, 0, 0.6619]], "relaxed_in": "r²SCAN", "starting_structure": "a calculated one from the Alexandria database"}, "ground_state": {"method": "r²SCAN", "program": "dft", "energy_above_hull_meV_per_atom": 16, "magnetic_order": "none"}, "notes_on_the_results": {"notes": ["The free electrons' plasma energy is 4.70 eV (5.1 along b, 5.0 at 4° from c and 3.9 nearly perpendicular to the bc plane). The plasmon is given for light polarised in the direction in which the crystal conducts best. That polarisation's ε₁ first rises through zero at 1.02 eV, but with an ε₂ of 20 that is too damped to count as a plasmon. The lowest zero that is sharp, or has little loss, is the plasmon at 12.06 eV.", "Up to 8 eV, the mean ε₂ of the transitions between bands has local peaks of 15 at 1.1 eV and 28 at 3.8 eV. For light polarised in the direction in which the crystal conducts best, the ε₂ of the transitions between bands is already over 1 at 0.3 eV, the lowest energy that is looked at, so no onset is given. A clear window, in which it stays under 1 just above the plasmon, is looked for only where the plasmon lies under 5 eV.", "At 633 nm, depending on the polarisation, the reflectance runs from 40 to 43%, a contrast of 2 points by the unrounded values.", "Between 0.5 and 5 eV, a small sphere of it in water absorbs with its most prominent peak at 1.44 eV, where its cross-section for each volume is 7.3 μm² per μm³ and ε is 3.2 + 13i for the polarisation that absorbs most. By 5 eV that cross-section has risen further, to 43. The sphere's plasmon needs ε₁ near −3.5 and a small ε₂.", "From 0.90 eV to 1.18 eV, ε₁ is negative for one polarisation and positive for another. But to count as hyperbolic it has to be larger in size than ε₂ in both, and no such range is 0.05 eV wide. Within that stretch it comes nearest at 0.95 eV, where ε is −3.9 + 19i along c and 2.4 + 10i perpendicular to the bc plane."]}, "run_times": {"this_property": ["r²SCAN single point with independent-particle optics (6 atoms, 750 k-points, 118 bands, k·p interpolation between the k-points): 2.4 min on 4 vCPUs (AMD EPYC)."]}}